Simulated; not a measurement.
{"formula": "BaZnOS", "space_group": "Cmcm", "property": "relaxed structure and ground state", "method": {"name": "MS2", "program": "VASP 6.6.1", "in_general": "The crystal is relaxed with density functional theory in VASP, a plane-wave PAW code, using MS2, a meta-GGA functional, with spin. DFT starts from a learned potential's guess (PET-MAD or PET-OMat) where that lies near the starting structure, and from the starting structure too where the guess goes far. A few collinear magnetic orders are tried wherever a moment survives, and the relaxation keeps the starting symmetry unless such an order lowers it. All this is at 0 K, for perfectly ordered crystals, without zero-point energy, spin–orbit coupling, a Hubbard U or long-range dispersion forces. VASP gives the energies, forces and stresses, and our own optimiser moves the atoms and the cell, with the stress corrected for the finite cutoff. In our tests, runs on one structure settled in states up to 0.17 eV per atom apart, and volumes were up to 8% too small."}, "structure": {"cell": {"a": 3.942, "b": 12.88, "c": 6.093}, "sites": [["Ba", "4c", 0, 0.3937, 0.25], ["Zn", "4c", 0, 0.098, 0.25], ["O", "4a", 0, 0, 0], ["S", "4c", 0, 0.6928, 0.25]], "relaxed_in": "MS2", "starting_structure": "a measured one from the Crystallography Open Database", "before_relaxation": {"space_group": "Cmcm", "cell": {"a": 3.962, "b": 12.854, "c": 6.117}, "sites": [["Ba", "4c", 0, 0.3921, 0.25], ["Zn", "4c", 0, 0.0978, 0.25], ["O", "4a", 0, 0, 0], ["S", "4c", 0, 0.6939, 0.25]]}}, "values": {"volume_Å3_per_atom": 19.33, "density_g_per_cm3": 5.38, "formation_energy_eV_per_atom": -1.888, "band_gap_eV": 2.57, "least_direct_gap_eV": 2.78, "magnetic_order": "none"}, "measured": ["Measured at 240 K: a = 3.962 Å, b = 12.854 Å and c = 6.117 Å (Broadley et al., Inorganic Chemistry, 2005; COD 4310117). The relaxed volume is 0.7% smaller. In the measured cell, the relaxed fractional coordinates put every atom within 0.03 Å of its measured place."], "notes_on_the_results": {"notes": ["Relaxed BaZnOS: space group Cmcm, 8 atoms in the primitive cell, 19.33 Å³ per atom, 5.38 g/cm³", "Neighbours: Ba has 4 O at 2.84 Å and 4 S (2 at 3.24 and 2 at 3.25 Å) [1 more S at 3.85 Å]. Zn has 2 O at 1.98 Å (101° apart) and 2 S at 2.32 Å [ZnO₂S₂ tetrahedron, angles 101 to 116°]. O has 2 Zn at 1.98 Å (180° apart) and 4 Ba at 2.84 Å. S has 2 Zn at 2.32 Å (116° apart) and 4 Ba (2 at 3.24 and 2 at 3.25 Å). The shortest Ba–Zn distance is 3.29 Å, Ba–Ba 3.94 Å and Zn–Zn 3.94 Å.", "Formation energy: −1.888 eV per atom, from bcc Ba (space group Im-3m), hcp Zn (space group P6_3/mmc), O₂ molecules and orthorhombic S₈ (space group Fddd).", "Magnetism: no moments survive from a start with parallel spins.", "Band gap (MS2): 2.57 eV, indirect, from Γ to the zone-boundary point k = (0, 1, 0). The least direct gap is 2.78 eV, at Γ. Here k is in the reciprocal axes of the conventional cell."]}, "run_times": {"this_calculation": ["VASP, MS2 single point, 2 runs (8 atoms): 2.6 min (45 k-points, spin-polarised, light settings) and 5.4 min (144 k-points) on 4 vCPUs (Intel Xeon).", "The learned potential PET-OMat, finite-difference Hessian to precondition DFT's relaxation (8 atoms): 9 s on 4 vCPUs (AMD EPYC).", "VASP, MS2 relaxation (8 atoms, 45 k-points, 3 steps): 4.4 min on 16 vCPUs (AMD EPYC).", "VASP, MS2 single point with band energies (8 atoms, 60 k-points, bands at 91 k-points): 3.5 min on 16 vCPUs (AMD EPYC).", "Together these used 2.7 vCPU-hours."]}}